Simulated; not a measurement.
{"formula": "Na4OI2", "space_group": "I4/mmm", "property": "dielectric response", "method": {"name": "r²SCAN perturbation theory, at 0 K", "program": "dft", "known_error": "In our tests against measurements, in r²SCAN, electronic permittivities of main-group and closed-shell compounds were typically 4% too high (65 crystals), and static ones under 20 were 4% off (85, mostly measured at room temperature)."}, "notes": ["The indices and the reflectance, at normal incidence, hold well below the gap and above the vibrations, and the polarisability is by Clausius and Mossotti's relation. A single permittivity is a mean over directions, and the single index and the reflectance follow from the mean electronic permittivity. The principal indices are listed lowest first, and the birefringence is their spread.", "Tensors have x along a and y in the plane of a and b, and a Born tensor is that of the atom at its site's listed position, with a row for each direction of the field. An element's sites are numbered in the structure's order.", "The listed frequencies are harmonic, at Γ and transverse, with each degenerate set given once. Stability away from Γ wasn't calculated.", "The values leave out spin–orbit coupling.", "The remaining notes are on the crystal's structure and ground state.", "The gap in r²SCAN is typically 20 to 30% too narrow, by our tests."], "values": {"static_permittivity": 7.09, "electronic_permittivity": 3.21, "ionic_permittivity": 3.88, "refractive_index": 1.79, "principal_refractive_indices": [1.791, 1.791, 1.792], "birefringence": 0.001, "reflectance_below_the_gap": 0.08, "electronic_polarisability_Å3_per_formula_unit": 17.4, "static_permittivity_tensor": [[7.32, 0, 0], [0, 7.32, 0], [0, 0, 6.65]], "electronic_permittivity_tensor": [[3.21, 0, 0], [0, 3.21, 0], [0, 0, 3.21]], "born_charges_e": [{"site": "Na1", "mean": 1.05, "tensor": [[1.14, 0, 0], [0, 0.86, 0], [0, 0, 1.15]]}, {"site": "Na2", "mean": 1.11, "tensor": [[1.17, 0, 0], [0, 1.17, 0], [0, 0, 1.0]]}, {"site": "O", "mean": -2.02, "tensor": [[-2.03, 0, 0], [0, -2.03, 0], [0, 0, -2.01]]}, {"site": "I", "mean": -1.15, "tensor": [[-1.16, 0, 0], [0, -1.16, 0], [0, 0, -1.15]]}], "infrared_active_frequencies_cm-1": [96, 97, 123, 209, 220, 331, 380], "permittivity_that_each_adds": [1.41, 0.88, 0.34, 0.51, 0.02, 0.48, 0.25], "other_optical_frequencies_cm-1": [55, 75, 130, 136, 214], "highest_polar_longitudinal_frequency_cm-1": 424}, "structure": {"cell": {"a": 4.642, "c": 15.936}, "sites": [["Na", "4c", 0, 0.5, 0], ["Na", "4e", 0, 0, 0.142], ["O", "2a", 0, 0, 0], ["I", "4e", 0, 0, 0.348]], "relaxed_in": "r²SCAN", "starting_structure": "a measured one from the Crystallography Open Database"}, "ground_state": {"method": "r²SCAN", "program": "dft", "energy_above_hull_meV_per_atom": 0, "magnetic_order": "none"}, "notes_on_the_results": {"notes": ["Of the 3.88 that the ions add to the mean permittivity, 1.41 comes from the vibration at 96 cm⁻¹ (kinetic energy 63% Na and 28% I), 0.88 from that at 97 cm⁻¹ (63% Na and 30% I) and 0.51 from that at 209 cm⁻¹ (81% Na and 19% O). The polar vibrations' mean frequency, weighted by what each adds and taken over inverse squares, is 117 cm⁻¹.", "The lowest optical vibration's kinetic energy is 94% I, and the highest one's 86% O and 14% Na.", "The structure's symmetry forbids piezoelectricity."]}, "run_times": {"this_property": ["r²SCAN DFPT Γ-point phonons, permittivity and Born charges with their ground state (7 atoms, 75 k-points, further k-points of its own for the field's response): 16 s on 16 vCPUs (AMD EPYC)."]}}